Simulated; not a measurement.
{"formula": "Ti2Pd3Al", "space_group": "P2/m", "property": "relaxed structure and formation energy", "method": {"name": "r²SCAN", "program": "dft", "known_error": "On alloys and other crystals with few anions or none in our tests, it missed measured formation enthalpies by 0.05 eV per atom and volumes by 1.5% on average. Its competing phases and elements may have used any of our builds. Put on one zero, their energies agreed within 0.13 meV per atom in nine of ten, but about one magnetic run in fifty ended in another state."}, "notes": ["A learned potential took the relaxation's first steps, and DFT finished it. No distortion of lower symmetry was looked for, except any that an order of spins or orbitals brings, so the crystal may be unstable against one.", "The hull is built from a list of measured and predicted phases of these elements, in the same method. Most of those were relaxed by a learned potential and then loosely by DFT, which in a few left the potential's cell as it was.", "In our tests the cohesive energies of 22 transition metals missed by 0.4 eV per atom on average, and a compound carries its elements' errors in proportion.", "The states at the Fermi level are averaged over about 0.1 eV.", "A label such as Pd1 counts that element's sites, in the structure's order.", "The formation energy is relative to ω-Ti (lower in r²SCAN than its usual form), fcc Pd (ferromagnetic in r²SCAN, unlike the real metal; the moments lower that metal by about 10 meV per Pd atom) and fcc Al.", "r²SCAN can give a metal moments that are too large, or that the real one lacks, and can choose the wrong order."], "caution": "Some of these results are doubtful; see the notes after them.", "structure": {"cell": {"a": 4.602, "b": 2.879, "c": 7.184, "beta": 107.9}, "sites": [["Ti", "2m", 0.1193, 0, 0.3521], ["Pd", "1b", 0, 0.5, 0], ["Pd", "2n", 0.4122, 0.5, 0.692], ["Al", "1d", 0.5, 0, 0]], "relaxed_in": "r²SCAN", "before_relaxation": {"source": "a calculated one from the Alexandria database", "space_group": "Cmmm", "cell": {"a": 4.559, "b": 14.145, "c": 2.866}, "sites": [["Ti", "4i", 0, 0.323, 0], ["Pd", "2c", 0.5, 0, 0.5], ["Pd", "4j", 0, 0.1491, 0.5], ["Al", "2a", 0, 0, 0]]}}, "values": {"formation_energy_eV_per_atom": -0.679, "energy_above_hull_meV_per_atom": 22, "cohesive_energy_eV_per_atom": 4.89, "band_gap_eV": 0.0, "states_at_fermi_level_per_eV_per_atom": 0.5, "unenhanced_sommerfeld_coefficient_mJ_per_K2_per_mol_of_atoms": 1.18, "density_g_per_cm3": 8.1, "volume_Å3_per_atom": 15.1, "magnetic_order": "ferromagnetic", "kind_of_order_is_decided_in_this_method": false, "net_moment_μB_per_formula_unit": 1.63, "dimensions_of_bonding": 3, "is_polar": false, "nearest_neighbours_Å": {"Pd–Al": 2.57, "Ti–Ti": 2.67}, "neighbours": {"Ti": "4 Ti (1 at 2.67, 2 at 2.88 and 1 at 3.50 Å), 8 Pd at 2.69 to 2.81 Å and 2 Al at 3.18 and 3.49 Å", "Pd1": "4 Al at 2.71 Å, 4 Ti at 2.81 Å and 4 Pd (2 at 2.88 and 2 at 2.92 Å)", "Pd2": "2 Al at 2.57 Å, 6 Ti (2 at 2.69, 2 at 2.77 and 2 at 2.80 Å) and 4 Pd (2 at 2.88, 1 at 2.92 and 1 at 3.10 Å)", "Al": "8 Pd (4 at 2.57 and 4 at 2.71 Å), 2 Al at 2.88 Å and 2 Ti at 3.18 Å"}, "lowest_mixture_of_other_formulas": [{"formula": "Pd2TiAl", "space_group": "Fm-3m", "share_of_atoms": 0.667, "formation_energy_eV_per_atom": -0.774, "structure_is_from": "the Materials Project"}, {"formula": "Ti2Pd3", "space_group": "Cmcm", "share_of_atoms": 0.208, "formation_energy_eV_per_atom": -0.616, "structure_is_from": "the Materials Project"}, {"formula": "Ti2Pd", "space_group": "I4/mmm", "share_of_atoms": 0.125, "formation_energy_eV_per_atom": -0.453, "structure_is_from": "the Materials Project"}], "energy_above_that_mixture_meV_per_atom": 22}, "notes_on_the_results": {"notes": ["Opposed spins lay about as low or lower in the rougher runs, and that order may not have been relaxed in the structure by which parallel spins then gained, so the kind of order isn't decided.", "The crystal's relaxation began in space group Cmmm with 6 atoms in the primitive cell, and didn't keep that symmetry.", "Another structure of this formula, one from Alexandria in space group Cmmm, lies 5 meV per atom above the crystal, which counts as a tie, and has nearly the same volume."]}, "run_times": {"relaxation_and_ground_state": ["The learned potential PET-MAD, first guess at the structure, which DFT may not use (6 atoms): 17 s on 4 vCPUs (AMD EPYC).", "r²SCAN single point, 6 runs (6 atoms): from 12 s (96 k-points, spin-polarised) to 60 s (1,008 k-points, spin-polarised) on 4 vCPUs (Intel Xeon), summing to 2.7 min.", "r²SCAN single point, 9 runs (12 atoms, spin-polarised): from 11 s (240 k-points, light settings) to 32 s (504 k-points) on 16 vCPUs (Intel Xeon), summing to 2.8 min.", "r²SCAN relaxation, 3 runs (spin-polarised): from 13 s (6 atoms, 400 k-points, 6 steps) to 52 s (12 atoms, 504 k-points, 4 steps) on 16 vCPUs (Intel Xeon), summing to 92 s.", "r²SCAN relaxation (6 atoms, 400 k-points, 6 steps): 23 s on 4 vCPUs (Intel Xeon).", "r²SCAN single point, 3 runs (12 atoms, 240 k-points, spin-polarised, light settings): 14 to 30 s each on 16 vCPUs (Intel Xeon), summing to 59 s.", "r²SCAN relaxation, 2 runs (12 atoms, 245 k-points, spin-polarised): 5.2 min (14 steps) and 21 min (11 steps) on 16 vCPUs (Intel Xeon).", "r²SCAN relaxation, 2 runs (12 atoms, 240 k-points, spin-polarised, 18 steps): 59 to 67 min each on 4 vCPUs (Intel Xeon).", "r²SCAN relaxation, with its SCF unconverged (12 atoms, 245 k-points, spin-polarised, 1 step): 3.2 min on 16 vCPUs (Intel Xeon).", "r²SCAN single point, 4 runs (spin-polarised): from 40 s (12 atoms, 245 k-points) to 1.9 min (12 atoms, 486 k-points) on 4 vCPUs (Intel Xeon), summing to 5.4 min.", "r²SCAN relaxation (12 atoms, 240 k-points, spin-polarised, 4 steps): 86 s on 4 vCPUs (Intel Xeon).", "r²SCAN relaxation (12 atoms, 486 k-points, spin-polarised, 5 steps): 55 s on 16 vCPUs (Intel Xeon).", "r²SCAN single point with band energies (6 atoms, 960 k-points, bands at 628 k-points, spin-polarised): 2.2 min on 4 vCPUs (Intel Xeon).", "Together these used 19 vCPU-hours."]}}